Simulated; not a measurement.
{"formula": "YNiAl2", "space_group": "Cmcm", "property": "phonon spectrum", "method": {"name": "harmonic phonons by finite displacements in r²SCAN", "program": "The DFT code for the forces and phonopy 4.13 for the interpolation, with our own scripts for the force constants and sums", "known_error": "In our tests on crystals that r²SCAN makes metals without moments, the entropy at 298 K was typically 2% from the measured one and at worst 13% too low (13 crystals), the highest optical frequency at Γ, without any longitudinal shift, typically 4% and at worst 14% (14), and the zone's boundary wasn't tested."}, "notes": ["The force constants are from frozen waves at 14 distinct wavevectors, on a superlattice that is at least 13 Å across.", "The electrons are smeared by 0.15 eV, which weakens any anomaly that comes from the Fermi surface.", "The sums over the modes are given whether or not the crystal survives to each temperature, and leave out anharmonicity, thermal expansion and the electrons' part.", "The k-points can move a metal's low modes far: in our tests a denser mesh raised one by half in one metal, and made a large imaginary one real in another.", "An instability that the Fermi surface causes between the calculated wavevectors could be missed, as could a weak one to a uniform strain.", "The Debye temperature is that of a Debye spectrum with the same mean frequency, and can lie far from the usual one, which rests on the sound waves.", "The dispersion's lines are in the reciprocal axes of the conventional cell, and run from Γ up to the wave that doubles the primitive cell. A point with * is interpolated, which is least sure for the lowest branches, and can make a real mode imaginary.", "Wavevectors q are in the reciprocal axes of the conventional cell. After ≡ comes the shortest equivalent one."], "values": {"has_imaginary_modes": false, "highest_frequency_cm-1": 376, "optical_frequencies_at_gamma_cm-1": [125, 134, 139, 151, 157, 168, 177, 180, 195, 226, 249, 249, 260, 261, 290, 294, 298, 307, 328, 353, 368], "frequencies_at_zone_boundary_cm-1": {"q = (0, 0, 1/2)": [85, 85, 103, 103, 126, 126, 153, 153, 169, 169, 173, 173, 236, 236, 265, 265, 272, 272, 290, 290, 320, 320, 364, 364], "q = (1, 0, 0) ≡ (0, 1, 0)": [93, 104, 107, 107, 119, 126, 142, 144, 146, 172, 176, 200, 215, 225, 254, 259, 260, 290, 292, 299, 300, 325, 361, 365], "q = (1, 0, 1/2) ≡ (0, 1, 1/2)": [94, 94, 115, 115, 126, 126, 146, 146, 164, 164, 178, 178, 220, 220, 265, 265, 274, 274, 287, 287, 316, 316, 368, 368], "q = (1/2, 1/2, 0)": [95, 113, 127, 128, 138, 141, 160, 167, 170, 173, 202, 205, 209, 220, 239, 245, 266, 268, 302, 315, 315, 316, 370, 371], "q = (1/2, 1/2, 1/2)": [107, 107, 120, 120, 140, 140, 159, 159, 171, 171, 204, 204, 228, 228, 234, 234, 280, 280, 300, 300, 320, 320, 368, 368]}, "dispersion_cm-1": {"(ζ, 0, 0)": {"ζ = 0": [0, 0, 0, 125, 134, 139, 151, 157, 168, 177, 180, 195, 226, 249, 249, 260, 261, 290, 294, 298, 307, 328, 353, 368], "ζ = 1/4*": [71, 90, 107, 128, 135, 135, 142, 156, 170, 176, 190, 198, 217, 242, 244, 253, 257, 284, 293, 302, 314, 328, 365, 368], "ζ = 1/2": [101, 113, 124, 128, 129, 137, 162, 165, 167, 175, 199, 209, 210, 222, 240, 243, 266, 268, 301, 315, 316, 316, 369, 373], "ζ = 3/4*": [81, 108, 116, 124, 133, 137, 137, 164, 164, 174, 192, 194, 200, 228, 241, 254, 259, 286, 298, 303, 312, 317, 364, 374], "ζ = 1": [93, 104, 107, 107, 119, 126, 142, 144, 146, 172, 176, 200, 215, 225, 254, 259, 260, 290, 292, 299, 300, 325, 361, 365]}, "(0, ζ, 0)": {"ζ = 0": [0, 0, 0, 125, 134, 139, 151, 157, 168, 177, 180, 195, 226, 249, 249, 260, 261, 290, 294, 298, 307, 328, 353, 368], "ζ = 1/4*": [28, 31, 44, 125, 137, 137, 148, 156, 168, 177, 181, 196, 226, 245, 250, 261, 261, 290, 293, 298, 306, 328, 354, 368], "ζ = 1/2": [55, 59, 84, 123, 132, 138, 139, 152, 165, 177, 183, 198, 224, 234, 251, 261, 263, 289, 293, 299, 304, 326, 356, 367], "ζ = 3/4*": [78, 84, 116, 117, 123, 124, 134, 148, 157, 177, 180, 199, 219, 225, 253, 260, 262, 289, 293, 299, 301, 325, 359, 366], "ζ = 1": [93, 104, 107, 107, 119, 126, 142, 144, 146, 172, 176, 200, 215, 225, 254, 259, 260, 290, 292, 299, 300, 325, 361, 365]}, "(0, 0, ζ)": {"ζ = 0": [0, 0, 0, 125, 134, 139, 151, 157, 168, 177, 180, 195, 226, 249, 249, 260, 261, 290, 294, 298, 307, 328, 353, 368], "ζ = 1/8*": [24, 29, 36, 124, 127, 145, 151, 157, 168, 174, 179, 194, 227, 248, 251, 260, 262, 289, 291, 298, 309, 328, 355, 368], "ζ = 1/4*": [46, 56, 70, 117, 123, 148, 153, 155, 165, 168, 176, 189, 229, 245, 257, 262, 263, 286, 287, 296, 313, 326, 358, 367], "ζ = 3/8*": [67, 82, 93, 111, 117, 141, 153, 157, 160, 170, 173, 181, 232, 240, 264, 265, 265, 280, 287, 294, 316, 323, 362, 366], "ζ = 1/2": [85, 85, 103, 103, 126, 126, 153, 153, 169, 169, 173, 173, 236, 236, 265, 265, 272, 272, 290, 290, 320, 320, 364, 364]}}, "density_of_states": {"bin_width_cm-1": 20, "percent_of_modes": [0, 0, 1, 1, 4, 7, 11, 8, 10, 5, 5, 8, 6, 6, 9, 7, 3, 0, 8]}, "mean_frequency_cm-1": 215, "mean_frequency_by_element_cm-1": {"Y": 139, "Ni": 186, "Al": 268}, "debye_temperature_of_the_mean_frequency_K": 413, "widest_gap_cm-1": 24, "branch_groups": [{"branches": 22, "range_cm-1": [0, 329], "kinetic_energy_percent": {"Al": 46, "Y": 27, "Ni": 27}}, {"branches": 2, "range_cm-1": [353, 376], "kinetic_energy_percent": {"Al": 94}}], "zero_point_energy_meV_per_atom": 40.1, "vibrational_free_energy_meV_per_atom": {"50 K": 40, "100 K": 38, "200 K": 24, "298 K": 0, "600 K": -114, "1000 K": -324}, "vibrational_entropy_J_per_K_mol_atoms": {"50 K": 1.6, "100 K": 7.2, "200 K": 18.8, "298 K": 27.4, "600 K": 43.9, "1000 K": 56.4}, "isochoric_heat_capacity_J_per_K_mol_atoms": {"50 K": 4.3, "100 K": 12.5, "200 K": 20.2, "298 K": 22.6, "600 K": 24.3, "1000 K": 24.7}, "isochoric_specific_heat_at_298_K_J_per_g_K": 0.448, "mean_on_site_force_constant_N_per_m": {"Y": 114, "Ni": 131, "Al": 123}, "rms_displacement_along_one_axis_at_298_K_Å": {"Y": 0.077, "Ni": 0.074, "Al": 0.08}, "rms_displacement_along_one_axis_at_0_K_Å": {"Y": 0.039, "Ni": 0.042, "Al": 0.051}, "rms_displacement_by_axis_at_298_K_Å": {"Y": {"a": 0.083, "b": 0.072, "c": 0.077}, "Ni": {"a": 0.068, "b": 0.081, "c": 0.072}, "Al": {"a": 0.076, "b": 0.092, "c": 0.071}}}, "structure": {"cell": {"a": 4.031, "b": 10.296, "c": 6.835}, "sites": [["Y", "4c", 0, 0.0594, 0.25], ["Ni", "4c", 0, 0.7842, 0.25], ["Al", "8f", 0, 0.3383, 0.0555]], "relaxed_in": "r²SCAN", "starting_structure": "a calculated one from the Materials Project"}, "ground_state": {"method": "r²SCAN", "program": "dft", "energy_above_hull_meV_per_atom": 0, "magnetic_order": "none"}, "notes_on_the_results": {"notes": ["The zone's boundary is listed only where a wave doubles the cell. The softest mode there has 44% of its kinetic energy on Y, 32% on Ni and 24% on Al, and moves the atoms mostly along b."]}, "run_times": {"this_property": ["r²SCAN single point (8 atoms, 768 k-points): 27 s on 4 vCPUs (AMD EPYC).", "r²SCAN single point, 74 runs: from 30 s (8 atoms, 768 k-points) to 3.0 min (32 atoms, 192 k-points) on 16 vCPUs (AMD EPYC), summing to 2.0 h.", "phonopy, phonon spectrum and thermal properties from given force constants (8 atoms): 2 s on 4 vCPUs (Intel Xeon).", "phonopy, phonon density of states from given force constants (8 atoms): 2 s on 4 vCPUs (Intel Xeon).", "phonopy, phonon dispersion from given force constants (8 atoms): 1 s on 4 vCPUs (Intel Xeon).", "Together these used 33 vCPU-hours."]}}